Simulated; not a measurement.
{"film": "amorphous In–Ga–Zn oxide (In:Ga:Zn = 2:2:1)", "defect": "none", "method": "Plane-wave PAW DFT in VASP 6.6.1, with the potentials In_d, Ga_d_GW, Zn, O and H, at 450 eV, in a periodic amorphous cell of about 72 metal atoms, made self-consistent at the one k-point (¼, ¼, ¼). Each run begins with a rough one in PBEsol, which in a charged cell gives a BRMIX warning, as it starts from neutral atoms. Every run is a single point at a structure that r²SCAN relaxed in our DFT code, in a cell that a learned potential had quenched. r²SCAN and LAK are meta-GGAs, and HSE06 is a screened hybrid. A shift is a core electron's binding energy, as XPS sees it, less its element's mean in the perfect cell. An initial-state shift has no hole, and is that of the depth of r²SCAN's 1s level, for the metals too. A shift with the hole comes from the cost in total energy of taking an electron from one atom's O 1s, In 3d, Ga 2p or Zn 2p shell and out of the cell, while the valence electrons relax, without spin, and the atoms and the other core electrons are held. That cost less the 1s level's depth is set against its mean over eight O, or two atoms of that metal, drawn at random from the perfect cell, and the difference is added to the initial-state shift. So a cell's drawn atoms of one element have the same mean shift in every method, and the methods' agreement on the metals is partly by construction. The crystals were relaxed in r²SCAN in VASP, and then run likewise. In, Ga and Zn count as bonded to O within 2.65, 2.35 and 2.5 Å, and to H within 2.45, 2.2 and 2.25, and H to O within 1.3.", "film's_making": "The film is modelled by 8 cubic, periodic and stoichiometric cells of 168 atoms, with no surface and no hydrogen of their own. A learned potential cooled each from a melt, at 10 K/ps from 1,900 to 700 K, at no pressure. r²SCAN relaxed the cells to zero pressure, though a cube keeps a shear stress of about 1 GPa, and aged them: it put a vacancy (neutral, and +2) or a proton at each O, or a hydride beside each metal atom, relaxed, undid that and relaxed again, and kept any form that was over 0.04 eV lower with no O–O or metal–metal bond. A wider search can still find lower ones. A sputtered or ALD film isn't made so, and its structure may differ.", "known_errors": "An initial-state shift can have the wrong sign beside a defect: in our first 450 or so defects, r²SCAN's hole added 0.4 to 1.0 eV at a hydroxyl, and took 0.3 to 1.0 eV from a metal with trapped electrons, 0.2 ± 0.1 from a hydride's metal and 0.1 ± 0.2 from an O beside a vacancy. Beside a charged defect that was alone, with no free carriers, the shifts would be roughly 0.2 eV higher for each positive charge and lower for each negative one, which can be 100% of them, and that isn't added. The few drawn atoms leave the zero of the shifts with a hole unsure by about 0.04 eV, or 8% of a shift of 0.5 eV. In five defects' cells, a cutoff of 600 eV or four k-points moved r²SCAN's shifts by at most 0.01 eV, or 2% of their mean size. Between gases, such shifts were within about 5% of those of PySCF with all electrons, though each metal had only two or three gases. No larger cell was tried, and no second code has repeated a film.", "lab_check": "Against hydroxyls' measured O 1s shifts in eight crystalline hydroxides and oxyhydroxides, r²SCAN's were 14% (0.16 eV) off on average, mostly too small, which passes our bar of 25%. LAK's and HSE06's were 12% off. In amorphous InGaZnO₄, ZnGa₂O₄ and ZnAl₂O₄, seven separations of O 1s from a metal's line, less the same in that metal's own oxide, were 92% (0.23 eV) off in r²SCAN, which misses that bar, though the sources themselves scatter by 0.1 to 0.3 eV. The shifts of metal–metal bonds in GaSe and InSe had the right sign and were 33% too small, but are too few for a test. No shift at a vacancy or a hydride was checked.", "series": "XPS shifts: perfect cells of amorphous In–Ga–Zn oxide (In:Ga:Zn = 2:2:1)", "cell": {"name": "cell 4", "atoms": "In28 Ga28 Zn14 O98", "side_Å": 13.07, "film's_density_g/cm³": 5.88}, "atoms": [{"line": "In 3d of atom 14", "neighbours": "O at 2.07, 2.08, 2.11, 2.22, 2.34 and 2.62 Å; nearest metal In at 3.24 Å", "initial-state_shift_in_r²SCAN_eV": 0.16, "shift_with_the_hole_eV": {"r²SCAN": 0.15, "LAK": 0.15, "HSE06": 0.15}}, {"line": "In 3d of atom 25", "neighbours": "O at 2.11, 2.11, 2.13, 2.14, 2.33 and 2.45 Å; nearest metal Ga at 3.01 Å", "initial-state_shift_in_r²SCAN_eV": -0.01, "shift_with_the_hole_eV": {"r²SCAN": 0.0, "LAK": 0.0, "HSE06": 0.0}}, {"line": "Ga 2p of atom 32", "neighbours": "O at 1.80, 1.83, 1.85 and 1.90 Å; nearest metal Ga at 3.00 Å", "initial-state_shift_in_r²SCAN_eV": -0.09, "shift_with_the_hole_eV": {"r²SCAN": -0.08, "LAK": -0.09, "HSE06": -0.07}}, {"line": "Ga 2p of atom 54", "neighbours": "O at 1.83, 1.86, 1.91, 1.94 and 2.19 Å; nearest metal Ga at 2.86 Å", "initial-state_shift_in_r²SCAN_eV": -0.18, "shift_with_the_hole_eV": {"r²SCAN": -0.19, "LAK": -0.18, "HSE06": -0.2}}, {"line": "Zn 2p of atom 61", "neighbours": "O at 1.93, 2.02, 2.10, 2.10 and 2.21 Å; nearest metal Zn at 2.67 Å", "initial-state_shift_in_r²SCAN_eV": 0.01, "shift_with_the_hole_eV": {"r²SCAN": -0.08, "LAK": -0.06, "HSE06": -0.08}}, {"line": "Zn 2p of atom 67", "neighbours": "O at 1.98, 1.99, 2.01, 2.06 and 2.27 Å; nearest metal Ga at 2.72 Å", "initial-state_shift_in_r²SCAN_eV": -0.38, "shift_with_the_hole_eV": {"r²SCAN": -0.3, "LAK": -0.31, "HSE06": -0.3}}, {"line": "O 1s of atom 72", "neighbours_(and_how_many_O_each_metal_has)": "Ga at 1.85 Å (4 O), Ga at 1.85 Å (4 O), In at 2.15 Å (5 O)", "initial-state_shift_in_r²SCAN_eV": 0.15, "shift_with_the_hole_eV": {"r²SCAN": 0.36, "LAK": 0.36, "HSE06": 0.39}}, {"line": "O 1s of atom 78", "neighbours_(and_how_many_O_each_metal_has)": "Ga at 1.88 Å (4 O), Zn at 1.96 Å (4 O), In at 2.06 Å (6 O)", "initial-state_shift_in_r²SCAN_eV": -0.79, "shift_with_the_hole_eV": {"r²SCAN": -0.77, "LAK": -0.77, "HSE06": -0.78}}, {"line": "O 1s of atom 118", "neighbours_(and_how_many_O_each_metal_has)": "Zn at 1.98 Å (4 O), In at 2.11 Å (5 O), Zn at 2.12 Å (5 O), In at 2.27 Å (6 O)", "initial-state_shift_in_r²SCAN_eV": -0.51, "shift_with_the_hole_eV": {"r²SCAN": -0.74, "LAK": -0.76, "HSE06": -0.75}}, {"line": "O 1s of atom 121", "neighbours_(and_how_many_O_each_metal_has)": "Ga at 1.81 Å (4 O), In at 2.01 Å (5 O), Zn at 2.07 Å (4 O)", "initial-state_shift_in_r²SCAN_eV": -0.17, "shift_with_the_hole_eV": {"r²SCAN": -0.12, "LAK": -0.11, "HSE06": -0.1}}, {"line": "O 1s of atom 137", "neighbours_(and_how_many_O_each_metal_has)": "Ga at 1.92 Å (5 O), In at 2.05 Å (5 O), In at 2.12 Å (6 O)", "initial-state_shift_in_r²SCAN_eV": -0.49, "shift_with_the_hole_eV": {"r²SCAN": -0.56, "LAK": -0.56, "HSE06": -0.56}}, {"line": "O 1s of atom 146", "neighbours_(and_how_many_O_each_metal_has)": "Ga at 1.80 Å (4 O), Zn at 2.06 Å (5 O), In at 2.09 Å (6 O)", "initial-state_shift_in_r²SCAN_eV": -0.8, "shift_with_the_hole_eV": {"r²SCAN": -0.71, "LAK": -0.72, "HSE06": -0.74}}, {"line": "O 1s of atom 148", "neighbours_(and_how_many_O_each_metal_has)": "Zn at 1.94 Å (4 O), Ga at 1.98 Å (5 O), Ga at 2.00 Å (5 O), In at 2.36 Å (6 O)", "initial-state_shift_in_r²SCAN_eV": 0.39, "shift_with_the_hole_eV": {"r²SCAN": 0.33, "LAK": 0.34, "HSE06": 0.33}}, {"line": "O 1s of atom 162", "neighbours_(and_how_many_O_each_metal_has)": "Ga at 1.84 Å (4 O), In at 2.11 Å (5 O), In at 2.16 Å (5 O)", "initial-state_shift_in_r²SCAN_eV": -0.11, "shift_with_the_hole_eV": {"r²SCAN": -0.14, "LAK": -0.1, "HSE06": -0.12}}], "initial-state_shifts_of_all_its_atoms_in_r²SCAN_eV": {"In": {"atoms": 28, "standard_deviation": 0.25, "least": -0.66, "most": 0.49, "mean_by_neighbours,_where_three_or_more_have_them": {"the 14 with 5 O": 0.09, "the 12 with 6 O": -0.12}}, "Ga": {"atoms": 28, "standard_deviation": 0.21, "least": -0.43, "most": 0.43, "mean_by_neighbours,_where_three_or_more_have_them": {"the 21 with 4 O": 0.02, "the 7 with 5 O": -0.07}}, "Zn": {"atoms": 14, "standard_deviation": 0.24, "least": -0.39, "most": 0.36, "mean_by_neighbours,_where_three_or_more_have_them": {"the 8 with 4 O": -0.02, "the 6 with 5 O": 0.03}}, "O": {"atoms": 98, "standard_deviation": 0.34, "least": -0.8, "most": 0.83, "mean_by_neighbours,_where_three_or_more_have_them": {"the 7 with Ga2Zn": 0.1, "the 3 with Ga3": -0.18, "the 19 with In2Ga": -0.11, "the 4 with In2Ga2": 0.16, "the 5 with In2GaZn": 0.16, "the 3 with In2Zn": -0.4, "the 4 with In3": -0.37, "the 5 with In3Ga": 0.18, "the 4 with In4": 0.0, "the 13 with InGa2": 0.23, "the 4 with InGa2Zn": 0.19, "the 11 with InGaZn": -0.14, "the 9 with InGaZn2": 0.12}}}, "mean_binding_energy_of_O_1s_less_a_metal_line's,_less_the_same_in_its_crystalline_oxide_eV": {"In 3d, against In₂O₃": {"r²SCAN": 0.12, "LAK": 0.11, "HSE06": 0.09}, "Ga 2p, against β-Ga₂O₃": {"r²SCAN": -0.23, "LAK": -0.21, "HSE06": -0.24}, "Zn 2p, against ZnO": {"r²SCAN": -0.36, "LAK": -0.35, "HSE06": -0.32}}, "mean_seconds_for_one_hole_on_16_vCPUs,_with_the_last_two_starting_from_r²SCAN's_orbitals": {"the start in PBEsol": 255, "r²SCAN": 443, "LAK": 520, "HSE06": 2620}, "run_times": ["r²SCAN ground state, with core levels and field gradients, in VASP (168 atoms): 670 s on 16 vCPUs (AMD EPYC).", "single points with a core hole in r²SCAN, then LAK, then HSE06, in VASP, 14 runs (168 atoms): 2,414 to 5,290 s each on 16 vCPUs (AMD EPYC, Intel Xeon).", "LAK ground state, with core levels and field gradients, in VASP (168 atoms): 785 s on 16 vCPUs (AMD EPYC).", "HSE06 ground state, with core levels and field gradients, in VASP (168 atoms): 3,819 s on 16 vCPUs (Intel Xeon)."]}